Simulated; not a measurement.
{"material": "La on InGaP₂(001)", "family": "semiconductors under one contact", "design": {"semiconductor": "InGaP2", "face": "(001)", "contact": "La"}, "name": "La on InGaP₂(001)", "semiconductor": "InGaP2", "semiconductor_face": "(001)", "contact": "La", "contact_structure": "fcc", "contact_space_group": "Fm-3m", "spin": "none, so any magnetic order is left out", "terminating_element": null, "segregated_element": null, "method": "Periodic cells of alternating semiconductor and contact, each with two interfaces and its own orientation of the contact, which takes the strain. The learned potential PET-MAD chose each cell's endings and arrangement. Our DFT code then relaxed all but the semiconductor's middle in r²SCAN (PAW, 480 eV). A barrier joins r²SCAN's Fermi level to the bulk's HSE06 band edges through the electrostatic potential in that middle, with spin–orbit coupling in the valence edge. It and the interface energy are means of the cell's two interfaces. The interface energy is against the bulk semiconductor and the strained contact, whose strain energy is the learned potential's, at the chemical potentials given, which are in the middle of any range that is left free, and against the pure element for any added atoms. That with no reservoir has each cell at the potentials that favour it least, of those that the two crystals allow with the difference between the two mixed elements held as given. A relaxation has settled once its forces are under 0.12 eV/Å and the next step promises under 0.03 eV, or once they are under 0.35 eV/Å and two steps have gained under 0.03 eV.", "check_against_measurements": {"summary": "The calculated electron barriers were compared with 84 published values, for cleanly laid metals and a few silicides on 16 semiconductors, and their difference between two semiconductors under one contact was 0.42 eV off (root mean square), or 0.38 eV without two partly finished cases. Diamond, SiC, GaN and ZnO were then set aside, as their barriers had been 0.6 to 1.2 eV off in separate checks of changing the contact, and on the other eleven it was 0.30 eV off, against 0.58 eV for predicting none, with barriers that were 0.16 eV too low on average, and nearly 0.4 eV on ZnS, ZnTe and CdTe. The difference between two contacts on one III–V crystal was worse than predicting none, and so was that between two nitrides or other such compounds on Si or Ge. On Ge, counting a later comparison, six of the seven contacts that were calculated under 0.35 eV measure 0.49 to 0.60. The ordered alloys, InAs, GaSb, AlSb, AlP, BP, BAs, BeTe, CdSe, the polar faces of CdS, compound contacts on any of these but Si and Ge, hole barriers, interface energies and the effect of changing the face are unchecked.", "properties": {"electron barrier": {"bar": "missed, with an error in a change of 0.42 eV, against a bar of 0.40 and 1.50 for predicting no change, once two partly finished cases are counted", "least_change_taken_as_resolved": "0.45 eV"}}, "failed": {"a barrier's change between two contacts on one III–V crystal": "an error in a change of 0.22 eV, against a bar of 0.40 and 0.17 for predicting no change", "a barrier's change between two nitrides or other such compounds on Si or Ge": "an error in a change of 0.36 eV, against a bar of 0.40 and 0.26 for predicting no change"}}, "notes": ["every interface is clean and at 0 K; the search lets the outer 3 to 4 Å of each crystal mix, which for a reactive metal can take up most or all of the contact, as that may be only 11 Å thick", "the search is short and can miss the lowest arrangement, and the barriers have no image lowering or band bending", "the k-mesh is shifted to leave out the zone's centre, so states at a band's very edge aren't sampled; a negative barrier means that the Fermi level lies in the band, and its size is rough", "VASP supplied the band edges' small steps from the k-mesh to the true extrema, and the spin–orbit shift", "the two mixed elements' chemical potentials differ as the energies of formation of InP and GaP do, or as nearly as the contact allows", "InGaP₂ is an ordered crystal, which stands for the alloy with equal parts"], "caution": "Some of these results are doubtful; see the notes after them.", "electron_barrier_eV": 0.16, "hole_barrier_eV": 1.57, "hse06_band_gap_eV": 1.73, "interface_energy_J_per_m2": -4.22, "interface_energy_with_no_reservoir_J_per_m2": -3.87, "values_are": "means over the cells", "cells_without_a_result": 0, "barrier_standard_error_eV": 0.14, "barrier_standard_error_is": "from the 0.14 eV by which such a contact's cells usually scatter", "chemical_potentials_against_the_elements_eV": {"In": -0.35, "Ga": -0.64, "P": -0.35, "La": 0.0}, "cells": [{"contact_face": "(100)", "contact_strains_percent": [-4.2, -4.2], "area_angstrom2": 64.1, "formula": "Ga16In16La22P40", "electron_barrier_eV": 0.16, "hole_barrier_eV": 1.57, "interface_energy_J_per_m2": -4.22, "rough_electron_barriers_at_the_semiconductors_upper_and_lower_faces_from_the_field_in_its_middle_eV": [0.05, 0.28], "k_mesh": [4, 4, 1], "largest_force_eV_per_angstrom": 0.085, "relaxation_settled": true, "thickest_mixed_layer_angstrom": 6.5, "contact_atoms": 22, "contact_atoms_over_3.6_angstrom_from_the_semiconductors": 0, "structure_from_the_learned_potential": {"lattice_angstrom": [[8.004, 0.0, 0.0], [0.0, 8.004, 0.0], [3.851, 4.464, 36.871]], "species": ["P", "P", "P", "La", "La", "P", "La", "La", "La", "P", "P", "La", "La", "La", "In", "In", "In", "In", "P", "P", "P", "P", "Ga", "Ga", "Ga", "Ga", "P", "P", "P", "P", "In", "In", "In", "In", "P", "P", "P", "P", "Ga", "Ga", "Ga", "Ga", "P", "P", "P", "P", "In", "In", "In", "In", "P", "P", "P", "P", "Ga", "Ga", "Ga", "Ga", "P", "P", "P", "P", "In", "In", "In", "In", "P", "P", "P", "P", "Ga", "Ga", "Ga", "Ga", "La", "La", "P", "La", "P", "P", "La", "P", "La", "La", "La", "La", "La", "P", "P", "La", "La", "La", "La", "La"], "cartesian_positions_angstrom": [[4.043, 7.5, -16.308], [0.039, 7.792, -16.064], [3.988, 3.282, -14.798], [1.964, 5.444, -15.298], [5.967, 5.363, -15.212], [0.004, 3.294, -14.79], [2.03, 1.139, -14.35], [6.024, 1.131, -14.319], [3.989, 4.264, -12.151], [2.015, 6.559, -12.539], [6.006, 6.518, -12.39], [0.028, 4.281, -12.144], [3.99, 7.891, -10.701], [0.033, 7.885, -10.692], [2.009, 2.438, -10.149], [6.016, 2.425, -10.176], [2.004, 5.328, -9.706], [6.005, 5.303, -9.717], [0.004, 2.032, -8.467], [4.014, 2.034, -8.471], [-0.01, 6.035, -8.27], [4.013, 6.037, -8.274], [0.003, 0.101, -7.017], [0.004, 3.946, -7.004], [4.012, 8.107, -7.019], [4.008, 3.947, -7.006], [6.009, 0.012, -5.736], [6.008, 3.99, -5.724], [2.006, 8.015, -5.742], [2.006, 3.99, -5.727], [6.003, 6.003, -4.164], [6.003, 2.001, -4.164], [2.001, 6.003, -4.164], [2.001, 2.001, -4.164], [8.004, 6.003, -2.616], [0.0, 2.001, -2.616], [4.002, 6.003, -2.616], [4.002, 2.001, -2.616], [0.0, 0.0, -1.308], [0.0, 4.002, -1.308], [4.002, 8.004, -1.308], [4.002, 4.002, -1.308], [6.003, 0.0, 0.0], [6.003, 4.002, 0.0], [2.001, 8.004, 0.0], [2.001, 4.002, 0.0], [6.003, 6.003, 1.549], [6.003, 2.001, 1.549], [2.001, 6.003, 1.549], [2.001, 2.001, 1.549], [8.004, 6.003, 3.098], [0.0, 2.001, 3.098], [4.002, 6.003, 3.098], [4.002, 2.001, 3.098], [0.0, 0.0, 4.406], [0.0, 4.002, 4.406], [4.002, 8.004, 4.406], [4.002, 4.002, 4.406], [6.003, -0.059, 5.777], [6.002, 4.033, 5.744], [2.001, 7.948, 5.7], [2.002, 4.078, 5.697], [1.998, 2.012, 7.072], [6.0, 2.002, 7.208], [1.998, 6.023, 7.339], [6.002, 5.97, 7.402], [0.098, 1.969, 8.766], [3.899, 1.965, 8.762], [0.04, 5.951, 9.014], [3.958, 5.947, 9.011], [0.717, 3.906, 10.107], [3.508, 8.048, 10.298], [3.271, 3.896, 10.099], [0.484, 8.05, 10.302], [5.998, 2.155, 10.734], [6.004, 6.281, 12.079], [7.833, 3.838, 12.403], [1.964, 1.81, 12.496], [4.017, -0.49, 13.943], [4.148, 3.803, 12.388], [1.999, 6.055, 12.24], [7.984, 7.58, 13.982], [5.979, 1.967, 14.283], [5.982, 7.386, 16.148], [8.297, 4.772, 15.323], [3.811, 4.647, 15.282], [2.079, 0.456, 15.84], [2.18, 5.925, 17.282], [4.47, 1.906, 17.06], [2.19, 3.388, 18.652], [7.381, 1.692, 18.244], [3.834, 7.378, 19.164], [0.157, 6.758, 19.311], [5.79, 4.285, 18.429]]}, "structure_relaxed_in_r2scan": {"lattice_angstrom": [[8.004, 0.0, 0.0], [0.0, 8.004, 0.0], [3.881, 4.436, 37.038]], "species": ["P", "P", "P", "La", "La", "P", "La", "La", "La", "P", "P", "La", "La", "La", "In", "In", "In", "In", "P", "P", "P", "P", "Ga", "Ga", "Ga", "Ga", "P", "P", "P", "P", "In", "In", "In", "In", "P", "P", "P", "P", "Ga", "Ga", "Ga", "Ga", "P", "P", "P", "P", "In", "In", "In", "In", "P", "P", "P", "P", "Ga", "Ga", "Ga", "Ga", "P", "P", "P", "P", "In", "In", "In", "In", "P", "P", "P", "P", "Ga", "Ga", "Ga", "Ga", "La", "La", "P", "La", "P", "P", "La", "P", "La", "La", "La", "La", "La", "P", "P", "La", "La", "La", "La", "La"], "cartesian_positions_angstrom": [[4.05, 7.592, -16.418], [0.03, 7.901, -16.311], [3.996, 3.319, -14.793], [1.98, 5.468, -15.523], [5.964, 5.411, -15.25], [0.01, 3.361, -14.847], [2.016, 1.154, -14.509], [6.048, 1.178, -14.398], [3.906, 4.344, -12.186], [2.019, 6.621, -12.899], [6.002, 6.506, -12.492], [0.11, 4.329, -12.189], [3.916, 7.842, -10.86], [0.106, 7.851, -10.882], [2.01, 2.469, -9.998], [6.008, 2.343, -10.184], [2.002, 5.404, -9.652], [6.017, 5.289, -9.75], [-0.029, 2.005, -8.436], [4.043, 1.998, -8.432], [-0.034, 6.016, -8.258], [4.051, 6.003, -8.262], [-0.015, 0.063, -7.021], [-0.012, 3.947, -7.014], [4.022, 8.059, -7.022], [4.015, 3.94, -7.013], [6.005, 0.012, -5.705], [6.004, 3.986, -5.69], [2.004, 8.014, -5.733], [2.002, 3.99, -5.716], [6.003, 6.003, -4.164], [6.003, 2.001, -4.164], [2.001, 6.003, -4.164], [2.001, 2.001, -4.164], [8.004, 6.003, -2.616], [0.0, 2.001, -2.616], [4.002, 6.003, -2.616], [4.002, 2.001, -2.616], [0.0, 0.0, -1.308], [0.0, 4.002, -1.308], [4.002, 8.004, -1.308], [4.002, 4.002, -1.308], [6.003, 0.0, 0.0], [6.003, 4.002, 0.0], [2.001, 8.004, 0.0], [2.001, 4.002, 0.0], [6.003, 6.003, 1.549], [6.003, 2.001, 1.549], [2.001, 6.003, 1.549], [2.001, 2.001, 1.549], [8.004, 6.003, 3.098], [0.0, 2.001, 3.098], [4.002, 6.003, 3.098], [4.002, 2.001, 3.098], [0.0, 0.0, 4.406], [0.0, 4.002, 4.406], [4.002, 8.004, 4.406], [4.002, 4.002, 4.406], [6.001, -0.047, 5.758], [6.002, 4.058, 5.726], [1.999, 7.958, 5.703], [2.0, 4.026, 5.686], [1.988, 1.991, 7.158], [5.991, 2.026, 7.205], [1.994, 5.986, 7.299], [6.0, 5.985, 7.416], [0.039, 1.994, 8.79], [3.933, 1.996, 8.791], [0.057, 6.003, 8.959], [3.935, 6.0, 8.951], [0.704, 3.955, 10.079], [3.538, 8.005, 10.271], [3.274, 3.967, 10.075], [0.467, 8.018, 10.272], [5.976, 2.074, 10.868], [6.002, 6.278, 12.143], [7.876, 3.813, 12.368], [2.004, 1.778, 12.479], [4.052, -0.424, 13.967], [4.119, 3.851, 12.354], [1.976, 6.092, 12.365], [7.968, 7.602, 14.0], [6.126, 2.009, 14.437], [5.996, 7.358, 16.184], [8.349, 4.728, 15.331], [3.769, 4.692, 15.328], [2.077, 0.46, 15.903], [2.106, 5.949, 17.33], [4.495, 1.918, 17.168], [2.14, 3.379, 18.669], [7.405, 1.738, 18.183], [3.846, 7.259, 19.293], [0.189, 6.843, 19.446], [5.849, 4.321, 18.458]]}}], "notes_on_the_results": {"notes": ["in cell 1 the two interfaces together are rich in the semiconductor's anions, as the search could choose among a face's endings and add atoms; a real contact with fewer to draw on could have another barrier", "in cell 1 none of the contact's atoms is clear of the semiconductor's, so the Fermi level is the reacted layer's, which needn't be a metal", "at electron barriers under 0.15 eV the Fermi level is inside r²SCAN's own conduction band, whose electrons may hold the barrier up", "in its cell the two crystals have mixed, so the interface isn't abrupt: the barrier there is that of the mixed layer found, and not of the contact's own crystal and face, and the interface energy includes the heat of that reaction, as far as this thin cell and short search let it go", "the search could add or remove atoms at the chemical potentials given, as if from a reservoir, and the interface energy includes what that gained; had the two crystals been their only source, with pure elements left over or the alloy's proportions shifted, the same cells would give −3.87 J/m², or less if those elements reacted in turn", "in cell 1 the thin contact has sheared, changed its structure or lost its order, as most atoms in its middle have left its crystal's sites, and the interface energy includes what that gained", "along (001) this ordered alloy is a stack of pure planes, and the search tried only three of each face's four endings, so which parent compound's layer meets the contact, and a surplus of up to a plane, may come from that limit or from only a slight preference"]}, "run_times": ["structure search with the learned potential PET-MAD, 2 runs (94 to 140 atoms): 474 to 607 s each on 16 vCPUs (AMD EPYC).", "r²SCAN relaxation in our DFT code (94 atoms): 261 s on 16 vCPUs (AMD EPYC).", "r²SCAN single point in our DFT code (94 atoms): 237 s on 16 vCPUs (AMD EPYC)."]}